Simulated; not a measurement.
{"formula": "MgB2", "space_group": "P6/mmm", "property": "the optical frequencies, with the atoms that move in each", "method": {"name": "lattice dynamics at Γ, starting from the crystal as relaxed in rVV10", "program": "VASP 6.6.1", "run_in": "rVV10", "as_run": ["VASP calculated the vibrations at Γ from displacements in rVV10, for the relaxed crystal."], "in_general": "The harmonic frequencies at the zone centre of the primitive cell are calculated in the ground state's own method and magnetic order, for a metal or an insulator. They leave out the longitudinal shift, anharmonicity and the rest of the zone, so they can't show that a crystal is stable. Against 15 or more crystals' measurements, r²SCAN's and HSE06's highest frequency was typically 2 or 3% off, more if soft. Our DFT code gives the force constants, or VASP the forces on displaced atoms, from which our own scripts take them. The scripts impose the crystal's symmetry and the acoustic sum rule, and find the modes."}, "notes": ["VASP calculated the vibrations at Γ from displacements in rVV10, for the relaxed crystal."], "values": {"lowest_optical_vibration_at_Γ_in_cm⁻¹": 325, "highest_vibration_at_Γ_without_the_longitudinal_shift_in_cm⁻¹": 684}, "structure": {"cell": {"a": 3.076, "c": 3.517}, "sites": [["Mg", "1a", 0, 0, 0], ["B", "2d", "1/3", "2/3", 0.5]], "relaxed_in": "rVV10", "starting_structure": "a measured one from the Crystallography Open Database"}, "notes_on_the_results": {"notes": ["Optical vibrations at Γ in cm⁻¹, each with the element that has the largest share of its kinetic energy: 325 (×2, 53% B), 389 (53% B), 523 (×2, 100% B), 684 (100% B).", "Each element's frequency in cm⁻¹, if one of its atoms moved in every primitive cell, all in step, with the other atoms held, as a root mean square over sites and directions: Mg 238 and B 448. That leaves out the forces between an atom and its own copies, the nearest 3.1 Å away, so an atom that moved alone could be far faster. The root mean square of all the frequencies at Γ, with the three acoustic ones as zero, is 391 cm⁻¹."]}, "run_times": {"this_calculation": ["VASP, rVV10 forces in one displaced cell for Γ phonons, 4 runs (3 atoms, 8,379 k-points): 41 s to 1.7 min each on 16 vCPUs, summing to 4.4 min."]}}